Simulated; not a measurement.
{"series": "SiI3* → SiI2* + I* on δ-Ni₂Si(100)", "what_changes": "the layer that covers the face", "about": "These values are gathered from the members' own records, and the series may have further members that aren't given here. A pair of members is compared in the methods that have both. The methods disagree on it if two put it in opposite orders, each by more than any stated margin, and it's otherwise too close to tell if one is within that margin. Signs are counted likewise. A percentage is null where the mean size is within the margin. Agreement between methods doesn't show that they're right.", "quantities": [{"quantity": "the top above the reactants, in eV", "methods_and_checks": ["Plane-wave PAW DFT. rev-vdW-DF2 made the structures and vibrations, from starts that learned potentials proposed, and r²SCAN+rVV10, optB88-vdW and RPBE are single points on those structures. optB88-vdW is close kin to rev-vdW-DF2, so their agreement shows little. RPBE has no dispersion, so it binds large fragments too weakly, to the slab and to each other. A star marks what is adsorbed. Energies are electronic, with no zero-point energy unless they say so. PET-MAD ran with D3 dispersion. A covered cell keeps its whole layer, and no barrier to getting through that is counted. Against 15 barriers of small molecules on Ru, Rh, Ir and NiAl, derived from measurements (three are those of functionals that match molecular beams, one of them RPBE), the mean absolute error was 0.41 eV (46% of the mean size) in rev-vdW-DF2, 0.50 (55%) in r²SCAN+rVV10, 0.35 (39%) in optB88-vdW and 0.16 (18%) in RPBE. On average rev-vdW-DF2 put the 7 from the gas 0.56 eV (77%) too low, the 5 splittings on the surface 0.29 eV (31%) too low and the 3 recombinations 0.28 eV (22%) too high. In rev-vdW-DF2, 29 differences between them of over 0.2 eV (0.87 on average) were 58% off, and 86% had the right sign. So rev-vdW-DF2 missed our pass mark (0.2 eV and 25%, with differences under 50% off and 85% right in sign). RPBE met it. Trends between faces are barely tested. No measured case had a halogen, a precursor or a large ligand, or was on Mo or a silicide. That check is of clean faces. Among spectators only two values were checked, water's binding among O on Ru and CO's barrier to burning among O on Rh (with 0.44 of a layer, against the measured 0.5), and the mean absolute error was 0.18 eV (20% of the mean size) in rev-vdW-DF2, 0.33 (37%) in r²SCAN+rVV10, 0.18 (21%) in optB88-vdW and 0.27 (30%) in RPBE. These are too few for a pass."], "members": [{"member": "none", "note": "In DFT a rough band between a minimum of the reactants and one of the products showed no saddle above both, so the top is the highest minimum on it.", "rev-vdW-DF2": 0.0, "r²SCAN+rVV10": 0.0, "optB88-vdW": 0.0, "RPBE": 0.0}, {"member": "Si*, 14 in the cell, or 13.4 a nm²", "note": "Its own record lists doubts.", "rev-vdW-DF2": 0.49, "r²SCAN+rVV10": 0.64, "optB88-vdW": 0.5, "RPBE": 0.67}], "agreement": {"margin": 0.05, "all methods but RPBE": {"on_each_member's_sign": {"agree": 1, "disagree": 0, "too_close_to_tell": 1}, "on_each_pair's_order": {"agree": 1, "disagree": 0}}, "all methods": {"on_each_member's_sign": {"agree": 1, "disagree": 0, "too_close_to_tell": 1}, "on_each_pair's_order": {"agree": 1, "disagree": 0}}, "r²SCAN+rVV10 against rev-vdW-DF2": {"on_each_member's_sign": {"agree": 1, "disagree": 0, "too_close_to_tell": 1}, "on_each_pair's_order": {"agree": 1, "disagree": 0}, "mean_difference": 0.075, "mean_absolute_difference_as_percent_of_the_mean_size": 30.6, "mean_absolute_difference_in_changes_between_members_as_percent_of_their_mean_size": 30.6}, "optB88-vdW against rev-vdW-DF2": {"on_each_member's_sign": {"agree": 1, "disagree": 0, "too_close_to_tell": 1}, "on_each_pair's_order": {"agree": 1, "disagree": 0}, "mean_difference": 0.005, "mean_absolute_difference_as_percent_of_the_mean_size": 2.0, "mean_absolute_difference_in_changes_between_members_as_percent_of_their_mean_size": 2.0}, "RPBE against rev-vdW-DF2": {"on_each_member's_sign": {"agree": 1, "disagree": 0, "too_close_to_tell": 1}, "on_each_pair's_order": {"agree": 1, "disagree": 0}, "mean_difference": 0.09, "mean_absolute_difference_as_percent_of_the_mean_size": 36.7, "mean_absolute_difference_in_changes_between_members_as_percent_of_their_mean_size": 36.7}}}]}